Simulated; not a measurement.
{"material": "amorphous Er₀.₇Hf₀.₃O₁.₆₅ on 3C-SiC", "family": "amorphous insulators on silicon, germanium and other cubic channels", "design": {"channel": "3C-SiC", "host": "Er", "guest": "Hf", "share": 0.3, "nitrogen": 0}, "what": "one periodic stack of amorphous Er₀.₇Hf₀.₃O₁.₆₅ and 3C-SiC(001), with two interfaces", "formula": "Er20Hf9C60O68Si70", "method": "A stack is periodic, with two abrupt interfaces on 3C-SiC(001), and has no native oxide, interlayer, hydrogen or fixed charge. Both of the channel's faces end in Si. The insulator has just enough extra anions to take the electrons of the faces' cut bonds. The insulator was melted and quenched between the faces by the learned potential PET-MAD, with every mass set to 25 u, under restraints that keep the channel whole, its back bonds free of anions, the anions apart and the film unpolarised. Then r²SCAN relaxed it for up to about eight steps at one k-point, with the channel's inner planes held, and lined up the two sides by the potentials at their atoms. The insulator's edges are medians over 6 cells of the glass alone, which PET-MAD quenched and r²SCAN relaxed. They are from PBE0 with 1/ε∞ of exact exchange, in one snapshot of PET-MAD's zero-point and 300 K vibrations. The channel's edges are HSE06's at r²SCAN's lattice, with the valence edge raised as spin–orbit coupling raises r²SCAN's. The code is our DFT code, but for the channel's lattice and spin–orbit shift and the glass's ε∞, which are VASP's.", "check_against_measurements": {"summary": "This method failed its check, against internal photoemission from one group on 12 channels and photoemission from seven groups on silicon. Between channels, a change in the insulator's conduction edge over the channel's valence edge was 0.68 eV off (root mean square), where 0.5 was allowed and predicting no change gives 0.70. A change of insulator was 0.69 eV off for electrons, against 0.64, and 0.87 for holes, against 0.92. Without silica, both were about twice as far off as predicting no change. Against internal photoemission, the conduction edges of insulators other than silica lay 0.5 eV too low on silicon, on average, and 0.5 eV too high on germanium. Barriers for holes were 0.7 eV too high on average, and Al₂O₃'s and HfO₂'s on silicon 0.9 to 2.3 eV too high. Nine of the alloy channels weren't compared, SiGe among them. The channel's gap, which the barrier for electrons subtracts, is unchecked, as are the density, the permittivity and the bonds.", "properties": {}}, "known_limit": "Where our DFT code holds a lanthanide's 4f shell in the core, it uses pslibrary's PAW files with an added f projector. That projector was set by agreement with VASP, so a repeat in VASP isn't wholly independent.", "caveats": ["The potential feels no long-range field, and it sets where the ions near the interface end up, and so the interface's dipole. Melting eight pairs again in r²SCAN moved their mean barriers by up to 0.7 eV, and the standard errors leave that out.", "A stack has a gap if r²SCAN gives it over 0.3 eV at its one k-point. The others are averaged in, and the mean is unsound if they are the majority.", "The learned potential treated Er as Y. DFT has Er with its 4f shell in the core, so the edges leave out any 4f levels.", "By our own rule, a cell is partly crystallised if its cations' strongest Bragg peak is over half a perfect crystal's. Glassy ones have 0.15 to 0.4 of it, and some lie between.", "The hybrid's gaps of these glasses can miss those of real films by about 2 eV either way. Silica's is 9.9 eV against a measured 8.9 (Afanas'ev and Stesmans, 2000)."], "this_stack": {"electron_barrier_ev": 2.903, "hole_barrier_ev": 0.898, "r2scan_gap_at_one_k_point_ev": 2.571}, "mean_of_all_stacks": {"electron_barrier_ev": 2.883, "hole_barrier_ev": 0.918, "percent_with_a_gap": 100.0}, "partly_crystallised": false, "strongest_bragg_peak_of_the_cations": 0.291, "mean_atom_of_the_channel_faces": {"bonds_to_insulator_anions": 2.0, "bonds_to_insulator_cations": 0.0, "bonds_along_the_face": 0.0, "share_with_under_four_bonds": 0.0}, "largest_force_left_ev_angstrom": 0.04, "quench_ps": 13.8, "structure_from_learned_potential": {"lattice_angstrom": [[8.708, 4.354, 0.0], [-4.354, 8.708, 0.0], [0.0, 0.0, 29.487]], "sites_fractional": [["Si", 0.0281, 0.0106, 0.4455], ["Si", 0.3161, 0.1079, 0.434], ["Si", 0.216, 0.402, 0.444], ["Si", 0.4902, 0.4966, 0.4343], ["Si", 0.3973, 0.8012, 0.4354], ["Si", 0.6745, 0.8969, 0.4481], ["Si", 0.5893, 0.1964, 0.4378], ["Si", 0.8652, 0.3157, 0.4541], ["Si", 0.7706, 0.6065, 0.4421], ["Si", 0.1206, 0.7052, 0.4481], ["C", 0.2534, 0.2573, 0.4034], ["C", 0.3526, 0.9521, 0.4011], ["C", 0.4467, 0.6505, 0.4016], ["C", 0.5469, 0.3469, 0.4018], ["C", 0.6474, 0.0444, 0.4064], ["C", 0.7411, 0.7578, 0.4066], ["C", 0.8447, 0.4565, 0.4093], ["C", 0.9491, 0.1584, 0.4135], ["C", 0.0517, 0.8509, 0.4094], ["C", 0.151, 0.5521, 0.4089], ["Si", 0.097, 0.2041, 0.3705], ["Si", 0.1977, 0.8997, 0.368], ["Si", 0.2948, 0.5992, 0.3677], ["Si", 0.3991, 0.3007, 0.3659], ["Si", 0.5034, 0.9993, 0.3667], ["Si", 0.5992, 0.702, 0.3672], ["Si", 0.7012, 0.4004, 0.3684], ["Si", 0.8019, 0.0995, 0.3717], ["Si", 0.899, 0.8019, 0.3709], ["Si", 0.9987, 0.5014, 0.3715], ["C", 0.15, 0.05, 0.3322], ["C", 0.45, 0.15, 0.3322], ["C", 0.35, 0.45, 0.3322], ["C", 0.65, 0.55, 0.3322], ["C", 0.55, 0.85, 0.3322], ["C", 0.85, 0.95, 0.3322], ["C", 0.75, 0.25, 0.3322], ["C", 0.05, 0.35, 0.3322], ["C", 0.95, 0.65, 0.3322], ["C", 0.25, 0.75, 0.3322], ["Si", 0.0, 0.0, 0.2953], ["Si", 0.3, 0.1, 0.2953], ["Si", 0.2, 0.4, 0.2953], ["Si", 0.5, 0.5, 0.2953], ["Si", 0.4, 0.8, 0.2953], ["Si", 0.7, 0.9, 0.2953], ["Si", 0.6, 0.2, 0.2953], ["Si", 0.9, 0.3, 0.2953], ["Si", 0.8, 0.6, 0.2953], ["Si", 0.1, 0.7, 0.2953], ["C", 0.25, 0.25, 0.2584], ["C", 0.35, 0.95, 0.2584], ["C", 0.45, 0.65, 0.2584], ["C", 0.55, 0.35, 0.2584], ["C", 0.65, 0.05, 0.2584], ["C", 0.75, 0.75, 0.2584], ["C", 0.85, 0.45, 0.2584], ["C", 0.95, 0.15, 0.2584], ["C", 0.05, 0.85, 0.2584], ["C", 0.15, 0.55, 0.2584], ["Si", 0.1, 0.2, 0.2215], ["Si", 0.2, 0.9, 0.2215], ["Si", 0.3, 0.6, 0.2215], ["Si", 0.4, 0.3, 0.2215], ["Si", 0.5, 1.0, 0.2215], ["Si", 0.6, 0.7, 0.2215], ["Si", 0.7, 0.4, 0.2215], ["Si", 0.8, 0.1, 0.2215], ["Si", 0.9, 0.8, 0.2215], ["Si", 1.0, 0.5, 0.2215], ["C", 0.15, 0.05, 0.1846], ["C", 0.45, 0.15, 0.1846], ["C", 0.35, 0.45, 0.1846], ["C", 0.65, 0.55, 0.1846], ["C", 0.55, 0.85, 0.1846], ["C", 0.85, 0.95, 0.1846], ["C", 0.75, 0.25, 0.1846], ["C", 0.05, 0.35, 0.1846], ["C", 0.95, 0.65, 0.1846], ["C", 0.25, 0.75, 0.1846], ["Si", 0.0, 0.0, 0.1477], ["Si", 0.3, 0.1, 0.1477], ["Si", 0.2, 0.4, 0.1477], ["Si", 0.5, 0.5, 0.1477], ["Si", 0.4, 0.8, 0.1477], ["Si", 0.7, 0.9, 0.1477], ["Si", 0.6, 0.2, 0.1477], ["Si", 0.9, 0.3, 0.1477], ["Si", 0.8, 0.6, 0.1477], ["Si", 0.1, 0.7, 0.1477], ["C", 0.25, 0.25, 0.1107], ["C", 0.35, 0.95, 0.1107], ["C", 0.45, 0.65, 0.1107], ["C", 0.55, 0.35, 0.1107], ["C", 0.65, 0.05, 0.1107], ["C", 0.75, 0.75, 0.1107], ["C", 0.85, 0.45, 0.1107], ["C", 0.95, 0.15, 0.1107], ["C", 0.05, 0.85, 0.1107], ["C", 0.15, 0.55, 0.1107], ["Si", 0.097, 0.1994, 0.0737], ["Si", 0.1956, 0.9004, 0.0717], ["Si", 0.3051, 0.6002, 0.0721], ["Si", 0.402, 0.2982, 0.0746], ["Si", 0.4983, 0.9962, 0.0747], ["Si", 0.5956, 0.6972, 0.0723], ["Si", 0.6989, 0.3986, 0.0747], ["Si", 0.801, 0.099, 0.0748], ["Si", 0.9022, 0.803, 0.073], ["Si", 0.0005, 0.5026, 0.0748], ["C", 0.1376, 0.0516, 0.0331], ["C", 0.4476, 0.1459, 0.039], ["C", 0.3593, 0.4449, 0.0343], ["C", 0.6476, 0.5425, 0.0346], ["C", 0.5431, 0.8483, 0.0351], ["C", 0.8485, 0.9527, 0.0359], ["C", 0.7499, 0.2489, 0.0383], ["C", 0.0508, 0.3544, 0.0383], ["C", 0.9518, 0.6512, 0.0355], ["C", 0.252, 0.7498, 0.0343], ["Si", 0.9721, 0.0282, 0.9915], ["Si", 0.2935, 0.1089, 0.0023], ["Si", 0.2042, 0.391, 0.0024], ["Si", 0.5162, 0.459, 0.9945], ["Si", 0.3887, 0.8251, 0.9944], ["Si", 0.6982, 0.8967, 0.0022], ["Si", 0.6044, 0.1762, 0.0045], ["Si", 0.8958, 0.3169, 0.0032], ["Si", 0.799, 0.6009, 0.0014], ["Si", 0.1088, 0.6797, 0.9988], ["Er", 0.0448, 0.4842, 0.5433], ["O", 0.6157, 0.3324, 0.7651], ["O", 0.2308, 0.7232, 0.7621], ["Hf", 0.0083, 0.2832, 0.7384], ["O", 0.5801, 0.8999, 0.6452], ["O", 0.6498, 0.039, 0.9749], ["Hf", 0.7652, 0.3992, 0.6398], ["O", 0.1348, 0.048, 0.8528], ["Er", 0.1188, 0.4431, 0.6543], ["Er", 0.5219, 0.3513, 0.8794], ["O", 0.9877, 0.9686, 0.4964], ["O", 0.0922, 0.7661, 0.954], ["O", 0.8328, 0.1518, 0.7423], ["O", 0.8485, 0.4579, 0.974], ["Er", 0.8723, 0.875, 0.881], ["O", 0.9424, 0.2995, 0.8079], ["Er", 0.4431, 0.538, 0.6194], ["O", 0.4482, 0.1354, 0.6939], ["O", 0.071, 0.2152, 0.6753], ["O", 0.6167, 0.4094, 0.5907], ["Hf", 0.6342, 0.0591, 0.682], ["O", 0.7346, 0.7449, 0.975], ["O", 0.9295, 0.957, 0.9449], ["O", 0.5243, 0.5688, 0.8573], ["Er", 0.5694, 0.9041, 0.566], ["O", 0.0177, 0.6776, 0.6636], ["O", 0.0245, 0.8903, 0.7659], ["O", 0.8639, 0.5764, 0.7888], ["Hf", 0.7383, 0.2142, 0.805], ["Er", 0.1475, 0.2631, 0.8396], ["O", 0.8421, 0.9687, 0.6775], ["O", 0.6242, 0.538, 0.4638], ["O", 0.0534, 0.6703, 0.4965], ["Hf", 0.8973, 0.8163, 0.5355], ["O", 0.4486, 0.15, 0.4658], ["O", 0.1242, 0.3563, 0.4855], ["O", 0.628, 0.8715, 0.8837], ["O", 0.1183, 0.46, 0.7289], ["Er", 0.4085, 0.2023, 0.7675], ["O", 0.5574, 0.3013, 0.9717], ["O", 0.0523, 0.7649, 0.8533], ["O", 0.3185, 0.361, 0.639], ["O", 0.7991, 0.92, 0.585], ["O", 0.0736, 0.8563, 0.5757], ["O", 0.5416, 0.6867, 0.5662], ["Er", 0.1916, 0.0119, 0.5394], ["Hf", 0.5925, 0.687, 0.9069], ["O", 0.806, 0.7458, 0.7226], ["O", 0.3631, 0.4553, 0.4667], ["Er", 0.7877, 0.7606, 0.6472], ["O", 0.7332, 0.9298, 0.4982], ["O", 0.185, 0.0639, 0.4643], ["Er", 0.2028, 0.6712, 0.9002], ["O", 0.6157, 0.9613, 0.7428], ["Er", 0.0198, 0.6594, 0.7424], ["Hf", 0.8372, 0.9394, 0.7491], ["O", 0.9404, 0.3827, 0.6057], ["O", 0.1802, 0.2122, 0.768], ["O", 0.7829, 0.9927, 0.8161], ["O", 0.6524, 0.5688, 0.6632], ["O", 0.792, 0.6581, 0.8935], ["O", 0.3339, 0.7751, 0.8469], ["O", 0.5232, 0.8435, 0.4678], ["O", 0.858, 0.6422, 0.5754], ["O", 0.8723, 0.4013, 0.5016], ["O", 0.2516, 0.2517, 0.9731], ["Er", 0.9373, 0.1069, 0.6251], ["O", 0.9453, 0.1891, 0.9728], ["O", 0.7304, 0.1984, 0.6418], ["O", 0.5151, 0.5142, 0.9429], ["O", 0.2246, 0.9292, 0.6645], ["O", 0.3811, 0.017, 0.5758], ["O", 0.5125, 0.6807, 0.76], ["Er", 0.3844, 0.8318, 0.7165], ["O", 0.1209, 0.4793, 0.8694], ["O", 0.4134, 0.7437, 0.9478], ["O", 0.3521, 0.9768, 0.7791], ["Er", 0.5433, 0.9219, 0.8182], ["O", 0.162, 0.5291, 0.9733], ["O", 0.861, 0.4188, 0.7011], ["Er", 0.6919, 0.5478, 0.7421], ["Er", 0.2882, 0.139, 0.6394], ["O", 0.2676, 0.7681, 0.4675], ["O", 0.1177, 0.1532, 0.5847], ["Er", 0.3628, 0.5862, 0.8027], ["O", 0.5461, 0.1447, 0.8289], ["O", 0.3578, 0.3555, 0.8258], ["O", 0.8079, 0.6778, 0.4893], ["O", 0.3422, 0.9767, 0.9731], ["O", 0.1955, 0.5782, 0.5918], ["O", 0.7182, 0.2399, 0.4682], ["Er", 0.8979, 0.5022, 0.8541], ["Er", 0.6891, 0.5367, 0.5385], ["O", 0.7299, 0.3396, 0.8607], ["Hf", 0.1688, 0.7612, 0.6298], ["Hf", 0.1806, 0.8925, 0.8133], ["O", 0.3297, 0.6751, 0.6644]]}, "structure_after_r2scan": {"lattice_angstrom": [[8.708, 4.354, 0.0], [-4.354, 8.708, 0.0], [0.0, 0.0, 29.487]], "sites_fractional": [["Si", 0.0325, 0.0086, 0.4482], ["Si", 0.3177, 0.1078, 0.4355], ["Si", 0.2186, 0.4013, 0.445], ["Si", 0.4934, 0.4972, 0.4358], ["Si", 0.4004, 0.8019, 0.4365], ["Si", 0.6782, 0.8962, 0.4497], ["Si", 0.5913, 0.1971, 0.4387], ["Si", 0.8686, 0.3133, 0.4554], ["Si", 0.7732, 0.6052, 0.4432], ["Si", 0.1244, 0.7024, 0.4488], ["C", 0.2549, 0.2563, 0.4041], ["C", 0.3537, 0.9523, 0.4019], ["C", 0.4489, 0.6506, 0.4025], ["C", 0.5481, 0.3476, 0.4025], ["C", 0.6489, 0.0444, 0.4073], ["C", 0.7432, 0.7567, 0.4076], ["C", 0.8462, 0.4551, 0.4102], ["C", 0.9514, 0.1563, 0.4152], ["C", 0.0535, 0.8504, 0.4106], ["C", 0.1532, 0.5508, 0.4092], ["Si", 0.0984, 0.2034, 0.3713], ["Si", 0.1988, 0.8998, 0.3688], ["Si", 0.2968, 0.5994, 0.3683], ["Si", 0.4001, 0.301, 0.3666], ["Si", 0.5043, 0.9993, 0.3674], ["Si", 0.6006, 0.7022, 0.3679], ["Si", 0.702, 0.4004, 0.369], ["Si", 0.8031, 0.0992, 0.3726], ["Si", 0.9002, 0.8018, 0.3717], ["Si", 0.9997, 0.501, 0.3721], ["C", 0.15, 0.05, 0.3322], ["C", 0.45, 0.15, 0.3322], ["C", 0.35, 0.45, 0.3322], ["C", 0.65, 0.55, 0.3322], ["C", 0.55, 0.85, 0.3322], ["C", 0.85, 0.95, 0.3322], ["C", 0.75, 0.25, 0.3322], ["C", 0.05, 0.35, 0.3322], ["C", 0.95, 0.65, 0.3322], ["C", 0.25, 0.75, 0.3322], ["Si", 0.0, 0.0, 0.2953], ["Si", 0.3, 0.1, 0.2953], ["Si", 0.2, 0.4, 0.2953], ["Si", 0.5, 0.5, 0.2953], ["Si", 0.4, 0.8, 0.2953], ["Si", 0.7, 0.9, 0.2953], ["Si", 0.6, 0.2, 0.2953], ["Si", 0.9, 0.3, 0.2953], ["Si", 0.8, 0.6, 0.2953], ["Si", 0.1, 0.7, 0.2953], ["C", 0.25, 0.25, 0.2584], ["C", 0.35, 0.95, 0.2584], ["C", 0.45, 0.65, 0.2584], ["C", 0.55, 0.35, 0.2584], ["C", 0.65, 0.05, 0.2584], ["C", 0.75, 0.75, 0.2584], ["C", 0.85, 0.45, 0.2584], ["C", 0.95, 0.15, 0.2584], ["C", 0.05, 0.85, 0.2584], ["C", 0.15, 0.55, 0.2584], ["Si", 0.1, 0.2, 0.2215], ["Si", 0.2, 0.9, 0.2215], ["Si", 0.3, 0.6, 0.2215], ["Si", 0.4, 0.3, 0.2215], ["Si", 0.5, 1.0, 0.2215], ["Si", 0.6, 0.7, 0.2215], ["Si", 0.7, 0.4, 0.2215], ["Si", 0.8, 0.1, 0.2215], ["Si", 0.9, 0.8, 0.2215], ["Si", 1.0, 0.5, 0.2215], ["C", 0.15, 0.05, 0.1846], ["C", 0.45, 0.15, 0.1846], ["C", 0.35, 0.45, 0.1846], ["C", 0.65, 0.55, 0.1846], ["C", 0.55, 0.85, 0.1846], ["C", 0.85, 0.95, 0.1846], ["C", 0.75, 0.25, 0.1846], ["C", 0.05, 0.35, 0.1846], ["C", 0.95, 0.65, 0.1846], ["C", 0.25, 0.75, 0.1846], ["Si", 0.0, 0.0, 0.1477], ["Si", 0.3, 0.1, 0.1477], ["Si", 0.2, 0.4, 0.1477], ["Si", 0.5, 0.5, 0.1477], ["Si", 0.4, 0.8, 0.1477], ["Si", 0.7, 0.9, 0.1477], ["Si", 0.6, 0.2, 0.1477], ["Si", 0.9, 0.3, 0.1477], ["Si", 0.8, 0.6, 0.1477], ["Si", 0.1, 0.7, 0.1477], ["C", 0.25, 0.25, 0.1107], ["C", 0.35, 0.95, 0.1107], ["C", 0.45, 0.65, 0.1107], ["C", 0.55, 0.35, 0.1107], ["C", 0.65, 0.05, 0.1107], ["C", 0.75, 0.75, 0.1107], ["C", 0.85, 0.45, 0.1107], ["C", 0.95, 0.15, 0.1107], ["C", 0.05, 0.85, 0.1107], ["C", 0.15, 0.55, 0.1107], ["Si", 0.0973, 0.1982, 0.0736], ["Si", 0.1965, 0.8991, 0.0714], ["Si", 0.3052, 0.5996, 0.0716], ["Si", 0.4028, 0.2979, 0.0743], ["Si", 0.4987, 0.9956, 0.0745], ["Si", 0.596, 0.6966, 0.072], ["Si", 0.6986, 0.3983, 0.0742], ["Si", 0.8013, 0.0982, 0.0747], ["Si", 0.9028, 0.802, 0.0728], ["Si", 0.0013, 0.5021, 0.0744], ["C", 0.1385, 0.0499, 0.0336], ["C", 0.4484, 0.1453, 0.0392], ["C", 0.36, 0.444, 0.0343], ["C", 0.6472, 0.5424, 0.0342], ["C", 0.5449, 0.8477, 0.0355], ["C", 0.8493, 0.9513, 0.0363], ["C", 0.7502, 0.2478, 0.0389], ["C", 0.0512, 0.3529, 0.0388], ["C", 0.9535, 0.651, 0.0352], ["C", 0.2528, 0.7487, 0.0337], ["Si", 0.9741, 0.0253, 0.9922], ["Si", 0.2946, 0.1064, 0.0027], ["Si", 0.2047, 0.3887, 0.0028], ["Si", 0.5153, 0.4591, 0.9932], ["Si", 0.393, 0.8229, 0.9944], ["Si", 0.6994, 0.8955, 0.0023], ["Si", 0.6052, 0.1762, 0.0048], ["Si", 0.8965, 0.3138, 0.0039], ["Si", 0.8007, 0.5989, 0.0017], ["Si", 0.1103, 0.6789, 0.9974], ["Er", 0.0572, 0.4784, 0.5452], ["O", 0.6489, 0.3247, 0.7665], ["O", 0.2645, 0.7085, 0.7631], ["Hf", 0.0435, 0.277, 0.7398], ["O", 0.6077, 0.8836, 0.6474], ["O", 0.651, 0.0384, 0.9759], ["Hf", 0.7975, 0.393, 0.6408], ["O", 0.1888, 0.0418, 0.8528], ["Er", 0.154, 0.4282, 0.6542], ["Er", 0.5516, 0.3418, 0.8771], ["O", 0.9989, 0.9609, 0.4995], ["O", 0.0987, 0.7589, 0.951], ["O", 0.8738, 0.1416, 0.7443], ["O", 0.849, 0.4544, 0.9754], ["Er", 0.8937, 0.8536, 0.8836], ["O", 0.9766, 0.2912, 0.8094], ["Er", 0.4742, 0.5211, 0.6221], ["O", 0.4747, 0.119, 0.6955], ["O", 0.1062, 0.2027, 0.6768], ["O", 0.6461, 0.3977, 0.5928], ["Hf", 0.6615, 0.0461, 0.6827], ["O", 0.7369, 0.7432, 0.9752], ["O", 0.9344, 0.9519, 0.9459], ["O", 0.564, 0.5519, 0.8551], ["Er", 0.5903, 0.8849, 0.5699], ["O", 0.0459, 0.6669, 0.6644], ["O", 0.0609, 0.877, 0.7675], ["O", 0.8985, 0.565, 0.7893], ["Hf", 0.7713, 0.203, 0.805], ["Er", 0.1804, 0.2557, 0.84], ["O", 0.8729, 0.9586, 0.6777], ["O", 0.6272, 0.5373, 0.466], ["O", 0.0622, 0.6614, 0.4975], ["Hf", 0.9135, 0.8036, 0.5362], ["O", 0.451, 0.1507, 0.4667], ["O", 0.1303, 0.3557, 0.4872], ["O", 0.653, 0.8585, 0.8822], ["O", 0.1508, 0.4521, 0.7281], ["Er", 0.4394, 0.1853, 0.7686], ["O", 0.5601, 0.3011, 0.9719], ["O", 0.0789, 0.7588, 0.8554], ["O", 0.3503, 0.3431, 0.6397], ["O", 0.8182, 0.8988, 0.5873], ["O", 0.098, 0.8335, 0.5751], ["O", 0.5634, 0.6706, 0.5694], ["Er", 0.2128, 0.9899, 0.5405], ["Hf", 0.6088, 0.6777, 0.9057], ["O", 0.84, 0.7355, 0.7238], ["O", 0.3656, 0.4552, 0.4675], ["Er", 0.818, 0.7501, 0.649], ["O", 0.7424, 0.9208, 0.4996], ["O", 0.1895, 0.0638, 0.4671], ["Er", 0.22, 0.6557, 0.9008], ["O", 0.6541, 0.9586, 0.7443], ["Er", 0.0525, 0.648, 0.7421], ["Hf", 0.8754, 0.9298, 0.7496], ["O", 0.9753, 0.3619, 0.6078], ["O", 0.2157, 0.2066, 0.7694], ["O", 0.8174, 0.9763, 0.8173], ["O", 0.6817, 0.5599, 0.6654], ["O", 0.8121, 0.6426, 0.896], ["O", 0.3606, 0.7479, 0.8493], ["O", 0.526, 0.8446, 0.469], ["O", 0.8781, 0.6204, 0.5763], ["O", 0.8808, 0.3922, 0.5041], ["O", 0.2517, 0.249, 0.9743], ["Er", 0.9664, 0.1059, 0.6288], ["O", 0.9448, 0.1852, 0.974], ["O", 0.7609, 0.1931, 0.6462], ["O", 0.5133, 0.5098, 0.9408], ["O", 0.256, 0.9112, 0.6662], ["O", 0.4, 0.9916, 0.5782], ["O", 0.549, 0.6762, 0.7618], ["Er", 0.4096, 0.8147, 0.7171], ["O", 0.1395, 0.4651, 0.8723], ["O", 0.4271, 0.7423, 0.9485], ["O", 0.3884, 0.96, 0.7798], ["Er", 0.5829, 0.9109, 0.8155], ["O", 0.1635, 0.5261, 0.9739], ["O", 0.8919, 0.4107, 0.7025], ["Er", 0.7268, 0.5398, 0.7427], ["Er", 0.3142, 0.1199, 0.6404], ["O", 0.2705, 0.7683, 0.4685], ["O", 0.146, 0.1255, 0.5877], ["Er", 0.4006, 0.5754, 0.8027], ["O", 0.5789, 0.1321, 0.8278], ["O", 0.3882, 0.3469, 0.8264], ["O", 0.817, 0.6695, 0.4909], ["O", 0.3433, 0.974, 0.9739], ["O", 0.217, 0.5595, 0.5933], ["O", 0.7192, 0.2408, 0.4695], ["Er", 0.9215, 0.4887, 0.8544], ["Er", 0.7068, 0.5238, 0.5393], ["O", 0.7612, 0.3257, 0.8613], ["Hf", 0.1982, 0.7453, 0.6299], ["Hf", 0.2153, 0.8783, 0.8153], ["O", 0.3576, 0.6566, 0.6655]]}, "definitions": "The barrier for holes is the channel's valence edge less the insulator's, and that for electrons is the insulator's conduction edge less the channel's. By our own rule, the glass's valence edge passes over one filled level for every 20 anions, which in oxides usually puts it 0.2 to 0.7 eV under the highest, and with nitrogen can put it further. Its conduction edge passes over up to as many empty levels that are spread over fewer than ten atoms.", "run_times": ["r²SCAN and HSE06 on the channel's crystal in our DFT code (8 atoms): 9 s on 16 vCPUs (AMD EPYC).", "melt, quench and vibrations of the glass with PET-MAD, 6 runs (98 atoms): 1,581 to 2,340 s each on 4 vCPUs (AMD EPYC).", "r²SCAN relaxation of the glass in our DFT code, 6 runs (98 atoms): 238 to 460 s each on 16 vCPUs (AMD EPYC, Intel Xeon).", "levels of the glass in our DFT code, once with HSE06 and twice with dielectric-dependent PBE0, 6 runs (98 atoms): 352 to 919 s each on 16 vCPUs (AMD EPYC, Intel Xeon).", "melt and quench of the insulator on the channel with PET-MAD, 10 runs (227 atoms): 601 to 1,592 s each on 16 vCPUs (AMD EPYC, Intel Xeon).", "r²SCAN relaxation of the stack in our DFT code, 10 runs (227 atoms): 110 to 354 s each on 16 vCPUs (AMD EPYC, Intel Xeon)."]}